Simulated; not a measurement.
{"material": "amorphous Ta₀.₉Be₀.₁O₁.₄₃N₀.₆₁ on 4H-SiC", "family": "amorphous insulators on GaN and silicon carbide", "design": {"channel": "4H-SiC", "host": "Ta", "guest": "Be", "share": 0.1, "nitrogen": 0.3}, "what": "one periodic stack of amorphous Ta₀.₉Be₀.₁O₁.₄₃N₀.₆₁ and 4H-SiC(0001), with two interfaces", "formula": "Be3Ta29C120H24N23O53Si120", "method": "Quenched from the melt with the learned potential PET-MAD, and partly relaxed in r²SCAN with the channel's inner planes held. The barriers use this stack's line-up, HSE06 edges for the channel, and dielectric-dependent PBE0 edges for the vibrating glass. The channel is two mirrored halves, whose backs are capped with hydrogen and face each other across a gap.", "check_against_measurements": {"summary": "Barriers for holes were compared with 18 photoemission values from three groups, mostly of simple oxides on GaN. A change of insulator within one group's values was 0.63 eV off, against 1.03 eV for predicting no change, but among the metal oxides alone it was hardly better than predicting no change. Barriers for electrons failed the same check (1.6 eV off, no better than no change), and oxynitrides, the interface's own dipole and the other properties are unchecked.", "properties": {"barrier for holes": {"bar": "missed, with an error in a change of 0.63 eV, where 0.5 was allowed and predicting no change gives 1.03", "least_change_taken_as_resolved": "0.65 eV"}}, "failed": {"barrier for electrons": "an error in a change of 1.63 eV, against a bar of 0.50 and 1.60 for predicting no change"}}, "known_limit": "Against 12 measured cases on GaN and SiC, ten of this method's conduction edges were within about 0.8 eV, as often high as low. MgO's was about 3 eV too low, and that of an oxide of Al and Ti 1.5 eV too high. So a change in the barrier for electrons between insulators was no better than predicting none.", "caveats": ["By our own rule, a cell is partly crystallised if its cations' strongest Bragg peak is over half a perfect crystal's. Glassy ones have 0.15 to 0.4 of it, and some lie between.", "The hybrid's gaps of these glasses can miss those of real films by about 2 eV either way. Silica's is 9.9 eV against a measured 8.9 (Afanas'ev and Stesmans, 2000), and MgO's barriers on GaN are 2.3 eV for holes and 0.1 for electrons, against a measured 1.2 and 2.8 (Supardan and colleagues, 2019)."], "quench_ps": 13.8, "partly_crystallised": false, "strongest_bragg_peak_of_the_cations": 0.332, "barriers_ev": {"electrons": -0.222, "holes": 0.962}, "r2scan_gap_at_one_k_point_ev": 2.15, "largest_force_left_ev_angstrom": 0.097, "structure_from_learned_potential": {"lattice_angstrom": [[9.228, 5.328, 0.0], [-9.228, 5.328, 0.0], [0.0, 0.0, 44.065]], "sites_fractional": [["Si", 0.9963, 0.5022, 0.6221], ["Si", 0.1621, 0.8319, 0.6216], ["Si", 0.0005, 0.0035, 0.6226], ["Si", 0.1688, 0.3344, 0.6218], ["Si", 0.3281, 0.6659, 0.6205], ["Si", 0.3297, 0.169, 0.6232], ["Si", 0.4995, 0.5074, 0.6207], ["Si", 0.6683, 0.8375, 0.6218], ["Si", 0.5004, 0.0099, 0.6243], ["Si", 0.6692, 0.3382, 0.6216], ["Si", 0.8303, 0.6691, 0.6214], ["Si", 0.8321, 0.1657, 0.6215], ["C", 0.1632, 0.667, 0.6069], ["C", 0.3309, 0.0018, 0.6089], ["C", 0.1656, 0.168, 0.6075], ["C", 0.3307, 0.5013, 0.6064], ["C", 0.4985, 0.8378, 0.6098], ["C", 0.4991, 0.3357, 0.6089], ["C", 0.6665, 0.671, 0.6066], ["C", 0.8341, 0.0015, 0.6071], ["C", 0.6674, 0.1702, 0.6077], ["C", 0.8323, 0.503, 0.6073], ["C", 0.9985, 0.8359, 0.6076], ["C", 0.0, 0.3354, 0.6089], ["Si", 0.1658, 0.6665, 0.5645], ["Si", 0.3329, 0.0004, 0.5655], ["Si", 0.1664, 0.1666, 0.5648], ["Si", 0.3326, 0.5, 0.5643], ["Si", 0.4998, 0.8346, 0.5656], ["Si", 0.4996, 0.3333, 0.5653], ["Si", 0.6669, 0.6677, 0.5644], ["Si", 0.8337, 1.0, 0.5647], ["Si", 0.6666, 0.167, 0.565], ["Si", 0.8331, 0.5005, 0.5646], ["Si", 0.9997, 0.8341, 0.5649], ["Si", 0.0001, 0.3337, 0.5652], ["C", 0.1667, 0.5, 0.5506], ["C", 0.3333, 0.8333, 0.5506], ["C", 0.1667, 1.0, 0.5506], ["C", 0.3333, 0.3333, 0.5506], ["C", 0.5, 0.6667, 0.5506], ["C", 0.5, 0.1667, 0.5506], ["C", 0.6667, 0.5, 0.5506], ["C", 0.8333, 0.8333, 0.5506], ["C", 0.6667, 1.0, 0.5506], ["C", 0.8333, 0.3333, 0.5506], ["C", 0.0, 0.6667, 0.5506], ["C", 0.0, 0.1667, 0.5506], ["Si", 0.1667, 0.5, 0.5076], ["Si", 0.3333, 0.8333, 0.5076], ["Si", 0.1667, 1.0, 0.5076], ["Si", 0.3333, 0.3333, 0.5076], ["Si", 0.5, 0.6667, 0.5076], ["Si", 0.5, 0.1667, 0.5076], ["Si", 0.6667, 0.5, 0.5076], ["Si", 0.8333, 0.8333, 0.5076], ["Si", 0.6667, 1.0, 0.5076], ["Si", 0.8333, 0.3333, 0.5076], ["Si", 0.0, 0.6667, 0.5076], ["Si", 0.0, 0.1667, 0.5076], ["C", 0.1667, 0.6667, 0.4933], ["C", 0.3333, 0.0, 0.4933], ["C", 0.1667, 0.1667, 0.4933], ["C", 0.3333, 0.5, 0.4933], ["C", 0.5, 0.8333, 0.4933], ["C", 0.5, 0.3333, 0.4933], ["C", 0.6667, 0.6667, 0.4933], ["C", 0.8333, 0.0, 0.4933], ["C", 0.6667, 0.1667, 0.4933], ["C", 0.8333, 0.5, 0.4933], ["C", 0.0, 0.8333, 0.4933], ["C", 0.0, 0.3333, 0.4933], ["Si", 0.1667, 0.6667, 0.4505], ["Si", 0.3333, 0.0, 0.4505], ["Si", 0.1667, 0.1667, 0.4505], ["Si", 0.3333, 0.5, 0.4505], ["Si", 0.5, 0.8333, 0.4505], ["Si", 0.5, 0.3333, 0.4505], ["Si", 0.6667, 0.6667, 0.4505], ["Si", 0.8333, 0.0, 0.4505], ["Si", 0.6667, 0.1667, 0.4505], ["Si", 0.8333, 0.5, 0.4505], ["Si", 0.0, 0.8333, 0.4505], ["Si", 0.0, 0.3333, 0.4505], ["C", 1.0, 0.5, 0.4363], ["C", 0.1667, 0.8333, 0.4363], ["C", 0.0, 0.0, 0.4363], ["C", 0.1667, 0.3333, 0.4363], ["C", 0.3333, 0.6667, 0.4363], ["C", 0.3333, 0.1667, 0.4363], ["C", 0.5, 0.5, 0.4363], ["C", 0.6667, 0.8333, 0.4363], ["C", 0.5, 1.0, 0.4363], ["C", 0.6667, 0.3333, 0.4363], ["C", 0.8333, 0.6667, 0.4363], ["C", 0.8333, 0.1667, 0.4363], ["Si", 1.0, 0.5, 0.3933], ["Si", 0.1667, 0.8333, 0.3933], ["Si", 0.0, 0.0, 0.3933], ["Si", 0.1667, 0.3333, 0.3933], ["Si", 0.3333, 0.6667, 0.3933], ["Si", 0.3333, 0.1667, 0.3933], ["Si", 0.5, 0.5, 0.3933], ["Si", 0.6667, 0.8333, 0.3933], ["Si", 0.5, 1.0, 0.3933], ["Si", 0.6667, 0.3333, 0.3933], ["Si", 0.8333, 0.6667, 0.3933], ["Si", 0.8333, 0.1667, 0.3933], ["C", 0.1667, 0.6667, 0.379], ["C", 0.3333, 0.0, 0.379], ["C", 0.1667, 0.1667, 0.379], ["C", 0.3333, 0.5, 0.379], ["C", 0.5, 0.8333, 0.379], ["C", 0.5, 0.3333, 0.379], ["C", 0.6667, 0.6667, 0.379], ["C", 0.8333, 0.0, 0.379], ["C", 0.6667, 0.1667, 0.379], ["C", 0.8333, 0.5, 0.379], ["C", 0.0, 0.8333, 0.379], ["C", 0.0, 0.3333, 0.379], ["H", 0.1667, 0.6667, 0.3547], ["H", 0.3333, 0.0, 0.3547], ["H", 0.1667, 0.1667, 0.3547], ["H", 0.3333, 0.5, 0.3547], ["H", 0.5, 0.8333, 0.3547], ["H", 0.5, 0.3333, 0.3547], ["H", 0.6667, 0.6667, 0.3547], ["H", 0.8333, 0.0, 0.3547], ["H", 0.6667, 0.1667, 0.3547], ["H", 0.8333, 0.5, 0.3547], ["H", 0.0, 0.8333, 0.3547], ["H", 0.0, 0.3333, 0.3547], ["Si", 0.9999, 0.5005, 0.9994], ["Si", 0.1683, 0.8334, 0.0001], ["Si", 0.0093, 0.0038, 0.9975], ["Si", 0.1678, 0.3334, 0.0005], ["Si", 0.3343, 0.6652, 0.9994], ["Si", 0.3373, 0.1663, 0.9999], ["Si", 0.5012, 0.5, 0.0005], ["Si", 0.6707, 0.8332, 0.9986], ["Si", 0.5036, 0.9992, 0.9992], ["Si", 0.6681, 0.3343, 0.9988], ["Si", 0.8345, 0.6667, 0.0014], ["Si", 0.8335, 0.1647, 0.9982], ["C", 0.1682, 0.6668, 0.0138], ["C", 0.3358, 0.9986, 0.0136], ["C", 0.171, 0.1686, 0.0138], ["C", 0.3345, 0.5, 0.0142], ["C", 0.5014, 0.8316, 0.0134], ["C", 0.5013, 0.3331, 0.0141], ["C", 0.668, 0.6666, 0.0143], ["C", 0.8394, 0.001, 0.0127], ["C", 0.6684, 0.1672, 0.0134], ["C", 0.8349, 0.4999, 0.0143], ["C", 0.0023, 0.8347, 0.0138], ["C", 0.9995, 0.3328, 0.0133], ["Si", 0.167, 0.6669, 0.0569], ["Si", 0.334, 0.9996, 0.0569], ["Si", 0.1671, 0.167, 0.0568], ["Si", 0.3336, 0.5001, 0.0572], ["Si", 0.5002, 0.833, 0.0566], ["Si", 0.5001, 0.3331, 0.0569], ["Si", 0.6669, 0.6669, 0.0572], ["Si", 0.8348, 0.0003, 0.0562], ["Si", 0.6671, 0.1668, 0.0565], ["Si", 0.8335, 0.4996, 0.0571], ["Si", 0.0003, 0.8339, 0.0569], ["Si", 0.9992, 0.3328, 0.0567], ["C", 0.1667, 0.5, 0.0713], ["C", 0.3333, 0.8333, 0.0713], ["C", 0.1667, 1.0, 0.0713], ["C", 0.3333, 0.3333, 0.0713], ["C", 0.5, 0.6667, 0.0713], ["C", 0.5, 0.1667, 0.0713], ["C", 0.6667, 0.5, 0.0713], ["C", 0.8333, 0.8333, 0.0713], ["C", 0.6667, 1.0, 0.0713], ["C", 0.8333, 0.3333, 0.0713], ["C", 0.0, 0.6667, 0.0713], ["C", 0.0, 0.1667, 0.0713], ["Si", 0.1667, 0.5, 0.1143], ["Si", 0.3333, 0.8333, 0.1143], ["Si", 0.1667, 1.0, 0.1143], ["Si", 0.3333, 0.3333, 0.1143], ["Si", 0.5, 0.6667, 0.1143], ["Si", 0.5, 0.1667, 0.1143], ["Si", 0.6667, 0.5, 0.1143], ["Si", 0.8333, 0.8333, 0.1143], ["Si", 0.6667, 1.0, 0.1143], ["Si", 0.8333, 0.3333, 0.1143], ["Si", 0.0, 0.6667, 0.1143], ["Si", 0.0, 0.1667, 0.1143], ["C", 0.1667, 0.6667, 0.1286], ["C", 0.3333, 0.0, 0.1286], ["C", 0.1667, 0.1667, 0.1286], ["C", 0.3333, 0.5, 0.1286], ["C", 0.5, 0.8333, 0.1286], ["C", 0.5, 0.3333, 0.1286], ["C", 0.6667, 0.6667, 0.1286], ["C", 0.8333, 0.0, 0.1286], ["C", 0.6667, 0.1667, 0.1286], ["C", 0.8333, 0.5, 0.1286], ["C", 0.0, 0.8333, 0.1286], ["C", 0.0, 0.3333, 0.1286], ["Si", 0.1667, 0.6667, 0.1714], ["Si", 0.3333, 0.0, 0.1714], ["Si", 0.1667, 0.1667, 0.1714], ["Si", 0.3333, 0.5, 0.1714], ["Si", 0.5, 0.8333, 0.1714], ["Si", 0.5, 0.3333, 0.1714], ["Si", 0.6667, 0.6667, 0.1714], ["Si", 0.8333, 0.0, 0.1714], ["Si", 0.6667, 0.1667, 0.1714], ["Si", 0.8333, 0.5, 0.1714], ["Si", 0.0, 0.8333, 0.1714], ["Si", 0.0, 0.3333, 0.1714], ["C", 1.0, 0.5, 0.1856], ["C", 0.1667, 0.8333, 0.1856], ["C", 0.0, 0.0, 0.1856], ["C", 0.1667, 0.3333, 0.1856], ["C", 0.3333, 0.6667, 0.1856], ["C", 0.3333, 0.1667, 0.1856], ["C", 0.5, 0.5, 0.1856], ["C", 0.6667, 0.8333, 0.1856], ["C", 0.5, 1.0, 0.1856], ["C", 0.6667, 0.3333, 0.1856], ["C", 0.8333, 0.6667, 0.1856], ["C", 0.8333, 0.1667, 0.1856], ["Si", 1.0, 0.5, 0.2286], ["Si", 0.1667, 0.8333, 0.2286], ["Si", 0.0, 0.0, 0.2286], ["Si", 0.1667, 0.3333, 0.2286], ["Si", 0.3333, 0.6667, 0.2286], ["Si", 0.3333, 0.1667, 0.2286], ["Si", 0.5, 0.5, 0.2286], ["Si", 0.6667, 0.8333, 0.2286], ["Si", 0.5, 1.0, 0.2286], ["Si", 0.6667, 0.3333, 0.2286], ["Si", 0.8333, 0.6667, 0.2286], ["Si", 0.8333, 0.1667, 0.2286], ["C", 0.1667, 0.6667, 0.2429], ["C", 0.3333, 0.0, 0.2429], ["C", 0.1667, 0.1667, 0.2429], ["C", 0.3333, 0.5, 0.2429], ["C", 0.5, 0.8333, 0.2429], ["C", 0.5, 0.3333, 0.2429], ["C", 0.6667, 0.6667, 0.2429], ["C", 0.8333, 0.0, 0.2429], ["C", 0.6667, 0.1667, 0.2429], ["C", 0.8333, 0.5, 0.2429], ["C", 0.0, 0.8333, 0.2429], ["C", 0.0, 0.3333, 0.2429], ["H", 0.1667, 0.6667, 0.2672], ["H", 0.3333, 0.0, 0.2672], ["H", 0.1667, 0.1667, 0.2672], ["H", 0.3333, 0.5, 0.2672], ["H", 0.5, 0.8333, 0.2672], ["H", 0.5, 0.3333, 0.2672], ["H", 0.6667, 0.6667, 0.2672], ["H", 0.8333, 0.0, 0.2672], ["H", 0.6667, 0.1667, 0.2672], ["H", 0.8333, 0.5, 0.2672], ["H", 0.0, 0.8333, 0.2672], ["H", 0.0, 0.3333, 0.2672], ["O", 0.7971, 0.0018, 0.8449], ["O", 0.5093, 0.5072, 0.9631], ["O", 0.9487, 0.2808, 0.7752], ["Be", 0.5704, 0.1895, 0.6771], ["Ta", 0.6084, 0.2857, 0.7532], ["Ta", 0.9749, 0.8212, 0.688], ["N", 0.0257, 0.312, 0.9033], ["N", 0.8555, 0.3238, 0.7112], ["Ta", 0.4816, 0.9845, 0.88], ["Ta", 0.8626, 0.1526, 0.8782], ["Ta", 0.3344, 0.5072, 0.6861], ["O", 0.0893, 0.5382, 0.7596], ["N", 0.012, 0.5181, 0.9601], ["O", 0.2661, 0.639, 0.8064], ["N", 0.4387, 0.0468, 0.7504], ["O", 0.6261, 0.6687, 0.9067], ["O", 0.5103, 0.8431, 0.9067], ["O", 0.2976, 0.6441, 0.6577], ["N", 0.8486, 0.78, 0.8557], ["Ta", 0.835, 0.0299, 0.6911], ["Ta", 0.1525, 0.168, 0.8169], ["N", 0.0282, 0.856, 0.9132], ["N", 0.1649, 0.4992, 0.7071], ["Ta", 0.5068, 0.3333, 0.8632], ["Ta", 0.1906, 0.6177, 0.8707], ["Ta", 0.6524, 0.6767, 0.688], ["O", 0.8296, 0.1458, 0.6583], ["N", 0.6728, 0.8439, 0.9603], ["O", 0.6829, 0.4521, 0.8431], ["O", 0.8173, 0.1514, 0.9611], ["N", 0.3084, 0.5386, 0.9001], ["N", 0.2732, 0.0923, 0.8039], ["Ta", 0.4658, 0.7933, 0.8114], ["Ta", 0.6459, 0.4891, 0.9382], ["Ta", 0.2021, 0.0326, 0.9317], ["O", 0.1904, 0.3354, 0.659], ["O", 0.4637, 0.1487, 0.8603], ["N", 0.8274, 0.8435, 0.7082], ["Ta", 0.7976, 0.4624, 0.6981], ["Be", 0.4832, 0.6815, 0.9068], ["O", 0.1565, 0.8334, 0.962], ["O", 0.8336, 0.6607, 0.9632], ["O", 0.2261, 0.1952, 0.9083], ["O", 0.1418, 0.807, 0.6586], ["N", 0.9855, 0.6555, 0.7093], ["O", 0.7153, 0.9625, 0.7897], ["O", 0.1125, 0.8204, 0.7641], ["O", 0.8334, 0.9792, 0.904], ["O", 0.0689, 0.1703, 0.8565], ["Ta", 0.9495, 0.6194, 0.7695], ["N", 0.6667, 0.3584, 0.9605], ["N", 0.5824, 0.7163, 0.82], ["O", 0.1582, 0.9739, 0.7057], ["O", 0.8236, 0.5909, 0.9095], ["O", 0.3172, 0.1711, 0.6604], ["O", 0.0474, 0.6603, 0.8571], ["Ta", 0.2514, 0.0176, 0.7649], ["N", 0.5448, 0.9901, 0.8325], ["O", 0.3153, 0.642, 0.9619], ["N", 0.0107, 0.1719, 0.7113], ["O", 0.0473, 0.0161, 0.9611], ["Ta", 0.0056, 0.3379, 0.7329], ["O", 0.3351, 0.1499, 0.9628], ["O", 0.9824, 0.0195, 0.8014], ["Ta", 0.9979, 0.6802, 0.9354], ["O", 0.6845, 0.8483, 0.6591], ["O", 0.4787, 0.3458, 0.7625], ["O", 0.1645, 0.3469, 0.9631], ["Ta", 0.6638, 0.9858, 0.9389], ["O", 0.655, 0.5218, 0.7063], ["O", 0.6621, 0.9927, 0.7138], ["O", 0.3168, 0.8089, 0.7077], ["O", 0.5094, 0.045, 0.6604], ["O", 0.3429, 0.3394, 0.8501], ["Ta", 0.1964, 0.3303, 0.8851], ["N", 0.6778, 0.1125, 0.894], ["N", 0.7857, 0.4711, 0.7476], ["O", 0.4861, 0.6673, 0.7084], ["O", 0.4594, 0.7966, 0.7667], ["O", 0.6787, 0.3392, 0.6594], ["O", 0.1931, 0.3376, 0.7963], ["O", 0.1272, 0.6375, 0.911], ["Ta", 0.7905, 0.8483, 0.8175], ["O", 0.8579, 0.2585, 0.842], ["N", 0.4961, 0.5385, 0.6582], ["O", 0.5304, 0.3727, 0.9039], ["Ta", 0.0914, 0.4565, 0.8], ["O", 0.5892, 0.253, 0.7098], ["Ta", 0.8696, 0.6161, 0.8351], ["Ta", 0.1788, 0.1511, 0.6929], ["Ta", 0.1468, 0.6531, 0.6889], ["O", 0.6677, 0.2227, 0.7879], ["O", 0.1419, 0.4513, 0.8477], ["Ta", 0.1599, 0.4903, 0.9387], ["O", 0.5176, 0.9978, 0.962], ["O", 0.2183, 0.1566, 0.7434], ["O", 0.3373, 0.9901, 0.9068], ["O", 0.3575, 0.7809, 0.8576], ["O", 0.9885, 0.5109, 0.6594], ["N", 0.9467, 0.5196, 0.8072], ["N", 0.0072, 0.0101, 0.6625], ["Be", 0.3498, 0.3103, 0.7429], ["Ta", 0.7248, 0.1141, 0.8133], ["N", 0.8562, 0.7072, 0.7981], ["Ta", 0.8294, 0.7996, 0.8979], ["Ta", 0.4767, 0.905, 0.733], ["N", 0.8238, 0.6751, 0.6602], ["O", 0.3311, 0.352, 0.7097]]}, "structure_after_r2scan": {"lattice_angstrom": [[9.228, 5.328, 0.0], [-9.228, 5.328, 0.0], [0.0, 0.0, 44.065]], "sites_fractional": [["Si", 0.9958, 0.501, 0.6224], ["Si", 0.163, 0.8312, 0.6217], ["Si", 0.0008, 0.0029, 0.6228], ["Si", 0.1687, 0.3336, 0.6218], ["Si", 0.3284, 0.6655, 0.6207], ["Si", 0.33, 0.1679, 0.6232], ["Si", 0.4996, 0.506, 0.6209], ["Si", 0.6685, 0.8365, 0.6219], ["Si", 0.5007, 0.0086, 0.6244], ["Si", 0.6692, 0.3365, 0.6214], ["Si", 0.8304, 0.6672, 0.6217], ["Si", 0.8318, 0.1645, 0.6215], ["C", 0.1633, 0.6661, 0.6072], ["C", 0.3311, 0.0008, 0.6091], ["C", 0.1659, 0.1674, 0.6076], ["C", 0.331, 0.5009, 0.6066], ["C", 0.4988, 0.8368, 0.61], ["C", 0.4993, 0.3346, 0.609], ["C", 0.6669, 0.6701, 0.6068], ["C", 0.8342, 0.0007, 0.6073], ["C", 0.6675, 0.169, 0.6077], ["C", 0.8324, 0.5018, 0.6074], ["C", 0.9988, 0.835, 0.608], ["C", 0.9999, 0.3345, 0.6092], ["Si", 0.1656, 0.6662, 0.5646], ["Si", 0.3329, 0.0001, 0.5655], ["Si", 0.1663, 0.1663, 0.5649], ["Si", 0.3327, 0.4999, 0.5643], ["Si", 0.4999, 0.8343, 0.5656], ["Si", 0.4996, 0.3332, 0.5653], ["Si", 0.667, 0.6675, 0.5645], ["Si", 0.8338, 0.9998, 0.5647], ["Si", 0.6667, 0.1668, 0.5649], ["Si", 0.8332, 0.5003, 0.5647], ["Si", 0.9997, 0.8339, 0.565], ["Si", 0.0001, 0.3336, 0.5653], ["C", 0.1667, 0.5, 0.5506], ["C", 0.3333, 0.8333, 0.5506], ["C", 0.1667, 1.0, 0.5506], ["C", 0.3333, 0.3333, 0.5506], ["C", 0.5, 0.6667, 0.5506], ["C", 0.5, 0.1667, 0.5506], ["C", 0.6667, 0.5, 0.5506], ["C", 0.8333, 0.8333, 0.5506], ["C", 0.6667, 1.0, 0.5506], ["C", 0.8333, 0.3333, 0.5506], ["C", 0.0, 0.6667, 0.5506], ["C", 0.0, 0.1667, 0.5506], ["Si", 0.1667, 0.5, 0.5076], ["Si", 0.3333, 0.8333, 0.5076], ["Si", 0.1667, 1.0, 0.5076], ["Si", 0.3333, 0.3333, 0.5076], ["Si", 0.5, 0.6667, 0.5076], ["Si", 0.5, 0.1667, 0.5076], ["Si", 0.6667, 0.5, 0.5076], ["Si", 0.8333, 0.8333, 0.5076], ["Si", 0.6667, 1.0, 0.5076], ["Si", 0.8333, 0.3333, 0.5076], ["Si", 0.0, 0.6667, 0.5076], ["Si", 0.0, 0.1667, 0.5076], ["C", 0.1667, 0.6667, 0.4933], ["C", 0.3333, 0.0, 0.4933], ["C", 0.1667, 0.1667, 0.4933], ["C", 0.3333, 0.5, 0.4933], ["C", 0.5, 0.8333, 0.4933], ["C", 0.5, 0.3333, 0.4933], ["C", 0.6667, 0.6667, 0.4933], ["C", 0.8333, 0.0, 0.4933], ["C", 0.6667, 0.1667, 0.4933], ["C", 0.8333, 0.5, 0.4933], ["C", 0.0, 0.8333, 0.4933], ["C", 0.0, 0.3333, 0.4933], ["Si", 0.1667, 0.6667, 0.4505], ["Si", 0.3333, 0.0, 0.4505], ["Si", 0.1667, 0.1667, 0.4505], ["Si", 0.3333, 0.5, 0.4505], ["Si", 0.5, 0.8333, 0.4505], ["Si", 0.5, 0.3333, 0.4505], ["Si", 0.6667, 0.6667, 0.4505], ["Si", 0.8333, 0.0, 0.4505], ["Si", 0.6667, 0.1667, 0.4505], ["Si", 0.8333, 0.5, 0.4505], ["Si", 0.0, 0.8333, 0.4505], ["Si", 0.0, 0.3333, 0.4505], ["C", 1.0, 0.5, 0.4363], ["C", 0.1667, 0.8333, 0.4363], ["C", 0.0, 0.0, 0.4363], ["C", 0.1667, 0.3333, 0.4363], ["C", 0.3333, 0.6667, 0.4363], ["C", 0.3333, 0.1667, 0.4363], ["C", 0.5, 0.5, 0.4363], ["C", 0.6667, 0.8333, 0.4363], ["C", 0.5, 1.0, 0.4363], ["C", 0.6667, 0.3333, 0.4363], ["C", 0.8333, 0.6667, 0.4363], ["C", 0.8333, 0.1667, 0.4363], ["Si", 1.0, 0.5, 0.3933], ["Si", 0.1667, 0.8333, 0.3933], ["Si", 0.0, 0.0, 0.3933], ["Si", 0.1667, 0.3333, 0.3933], ["Si", 0.3333, 0.6667, 0.3933], ["Si", 0.3333, 0.1667, 0.3933], ["Si", 0.5, 0.5, 0.3933], ["Si", 0.6667, 0.8333, 0.3933], ["Si", 0.5, 1.0, 0.3933], ["Si", 0.6667, 0.3333, 0.3933], ["Si", 0.8333, 0.6667, 0.3933], ["Si", 0.8333, 0.1667, 0.3933], ["C", 0.1667, 0.6667, 0.379], ["C", 0.3333, 0.0, 0.379], ["C", 0.1667, 0.1667, 0.379], ["C", 0.3333, 0.5, 0.379], ["C", 0.5, 0.8333, 0.379], ["C", 0.5, 0.3333, 0.379], ["C", 0.6667, 0.6667, 0.379], ["C", 0.8333, 0.0, 0.379], ["C", 0.6667, 0.1667, 0.379], ["C", 0.8333, 0.5, 0.379], ["C", 0.0, 0.8333, 0.379], ["C", 0.0, 0.3333, 0.379], ["H", 0.1667, 0.6667, 0.3547], ["H", 0.3333, 0.0, 0.3547], ["H", 0.1667, 0.1667, 0.3547], ["H", 0.3333, 0.5, 0.3547], ["H", 0.5, 0.8333, 0.3547], ["H", 0.5, 0.3333, 0.3547], ["H", 0.6667, 0.6667, 0.3547], ["H", 0.8333, 0.0, 0.3547], ["H", 0.6667, 0.1667, 0.3547], ["H", 0.8333, 0.5, 0.3547], ["H", 0.0, 0.8333, 0.3547], ["H", 0.0, 0.3333, 0.3547], ["Si", 0.999, 0.4992, 0.0001], ["Si", 0.1665, 0.8312, 0.0003], ["Si", 0.0074, 0.0017, 0.9982], ["Si", 0.1662, 0.3316, 0.001], ["Si", 0.3328, 0.6632, 0.0], ["Si", 0.3355, 0.1642, 0.0003], ["Si", 0.4999, 0.4981, 0.001], ["Si", 0.6691, 0.8314, 0.9993], ["Si", 0.5021, 0.9972, 0.9998], ["Si", 0.6663, 0.3323, 0.9992], ["Si", 0.8327, 0.6644, 0.0015], ["Si", 0.8316, 0.1624, 0.9988], ["C", 0.1675, 0.6659, 0.0141], ["C", 0.3343, 0.9967, 0.0138], ["C", 0.1697, 0.1672, 0.0141], ["C", 0.3335, 0.4982, 0.0144], ["C", 0.4999, 0.8298, 0.0138], ["C", 0.4996, 0.3311, 0.0143], ["C", 0.667, 0.6648, 0.0146], ["C", 0.8381, 0.9993, 0.0132], ["C", 0.6669, 0.1655, 0.0137], ["C", 0.8333, 0.4981, 0.0145], ["C", 0.0006, 0.8325, 0.0139], ["C", 0.9979, 0.3308, 0.0136], ["Si", 0.1668, 0.6668, 0.057], ["Si", 0.3336, 0.9991, 0.0569], ["Si", 0.167, 0.1668, 0.057], ["Si", 0.3334, 0.4997, 0.0572], ["Si", 0.4997, 0.8325, 0.0568], ["Si", 0.4998, 0.3327, 0.057], ["Si", 0.6668, 0.6666, 0.0572], ["Si", 0.8346, 1.0, 0.0563], ["Si", 0.6667, 0.1666, 0.0567], ["Si", 0.8332, 0.4992, 0.0572], ["Si", 0.9998, 0.8334, 0.057], ["Si", 0.9988, 0.3324, 0.0568], ["C", 0.1667, 0.5, 0.0713], ["C", 0.3333, 0.8333, 0.0713], ["C", 0.1667, 1.0, 0.0713], ["C", 0.3333, 0.3333, 0.0713], ["C", 0.5, 0.6667, 0.0713], ["C", 0.5, 0.1667, 0.0713], ["C", 0.6667, 0.5, 0.0713], ["C", 0.8333, 0.8333, 0.0713], ["C", 0.6667, 1.0, 0.0713], ["C", 0.8333, 0.3333, 0.0713], ["C", 0.0, 0.6667, 0.0713], ["C", 0.0, 0.1667, 0.0713], ["Si", 0.1667, 0.5, 0.1143], ["Si", 0.3333, 0.8333, 0.1143], ["Si", 0.1667, 1.0, 0.1143], ["Si", 0.3333, 0.3333, 0.1143], ["Si", 0.5, 0.6667, 0.1143], ["Si", 0.5, 0.1667, 0.1143], ["Si", 0.6667, 0.5, 0.1143], ["Si", 0.8333, 0.8333, 0.1143], ["Si", 0.6667, 1.0, 0.1143], ["Si", 0.8333, 0.3333, 0.1143], ["Si", 0.0, 0.6667, 0.1143], ["Si", 0.0, 0.1667, 0.1143], ["C", 0.1667, 0.6667, 0.1286], ["C", 0.3333, 0.0, 0.1286], ["C", 0.1667, 0.1667, 0.1286], ["C", 0.3333, 0.5, 0.1286], ["C", 0.5, 0.8333, 0.1286], ["C", 0.5, 0.3333, 0.1286], ["C", 0.6667, 0.6667, 0.1286], ["C", 0.8333, 0.0, 0.1286], ["C", 0.6667, 0.1667, 0.1286], ["C", 0.8333, 0.5, 0.1286], ["C", 0.0, 0.8333, 0.1286], ["C", 0.0, 0.3333, 0.1286], ["Si", 0.1667, 0.6667, 0.1714], ["Si", 0.3333, 0.0, 0.1714], ["Si", 0.1667, 0.1667, 0.1714], ["Si", 0.3333, 0.5, 0.1714], ["Si", 0.5, 0.8333, 0.1714], ["Si", 0.5, 0.3333, 0.1714], ["Si", 0.6667, 0.6667, 0.1714], ["Si", 0.8333, 0.0, 0.1714], ["Si", 0.6667, 0.1667, 0.1714], ["Si", 0.8333, 0.5, 0.1714], ["Si", 0.0, 0.8333, 0.1714], ["Si", 0.0, 0.3333, 0.1714], ["C", 1.0, 0.5, 0.1856], ["C", 0.1667, 0.8333, 0.1856], ["C", 0.0, 0.0, 0.1856], ["C", 0.1667, 0.3333, 0.1856], ["C", 0.3333, 0.6667, 0.1856], ["C", 0.3333, 0.1667, 0.1856], ["C", 0.5, 0.5, 0.1856], ["C", 0.6667, 0.8333, 0.1856], ["C", 0.5, 1.0, 0.1856], ["C", 0.6667, 0.3333, 0.1856], ["C", 0.8333, 0.6667, 0.1856], ["C", 0.8333, 0.1667, 0.1856], ["Si", 1.0, 0.5, 0.2286], ["Si", 0.1667, 0.8333, 0.2286], ["Si", 0.0, 0.0, 0.2286], ["Si", 0.1667, 0.3333, 0.2286], ["Si", 0.3333, 0.6667, 0.2286], ["Si", 0.3333, 0.1667, 0.2286], ["Si", 0.5, 0.5, 0.2286], ["Si", 0.6667, 0.8333, 0.2286], ["Si", 0.5, 1.0, 0.2286], ["Si", 0.6667, 0.3333, 0.2286], ["Si", 0.8333, 0.6667, 0.2286], ["Si", 0.8333, 0.1667, 0.2286], ["C", 0.1667, 0.6667, 0.2429], ["C", 0.3333, 0.0, 0.2429], ["C", 0.1667, 0.1667, 0.2429], ["C", 0.3333, 0.5, 0.2429], ["C", 0.5, 0.8333, 0.2429], ["C", 0.5, 0.3333, 0.2429], ["C", 0.6667, 0.6667, 0.2429], ["C", 0.8333, 0.0, 0.2429], ["C", 0.6667, 0.1667, 0.2429], ["C", 0.8333, 0.5, 0.2429], ["C", 0.0, 0.8333, 0.2429], ["C", 0.0, 0.3333, 0.2429], ["H", 0.1667, 0.6667, 0.2672], ["H", 0.3333, 0.0, 0.2672], ["H", 0.1667, 0.1667, 0.2672], ["H", 0.3333, 0.5, 0.2672], ["H", 0.5, 0.8333, 0.2672], ["H", 0.5, 0.3333, 0.2672], ["H", 0.6667, 0.6667, 0.2672], ["H", 0.8333, 0.0, 0.2672], ["H", 0.6667, 0.1667, 0.2672], ["H", 0.8333, 0.5, 0.2672], ["H", 0.0, 0.8333, 0.2672], ["H", 0.0, 0.3333, 0.2672], ["O", 0.7935, 0.9963, 0.8453], ["O", 0.5083, 0.5043, 0.9636], ["O", 0.9513, 0.2817, 0.7746], ["Be", 0.5748, 0.1869, 0.6769], ["Ta", 0.6129, 0.284, 0.7526], ["Ta", 0.9756, 0.8187, 0.6879], ["N", 0.0193, 0.3015, 0.9042], ["N", 0.8569, 0.3232, 0.7105], ["Ta", 0.4766, 0.979, 0.8806], ["Ta", 0.8569, 0.146, 0.8787], ["Ta", 0.3333, 0.5039, 0.6857], ["O", 0.0934, 0.5398, 0.7597], ["N", 0.0113, 0.5174, 0.9607], ["O", 0.2679, 0.6379, 0.8081], ["N", 0.4428, 0.043, 0.7516], ["O", 0.6211, 0.6643, 0.9073], ["O", 0.5055, 0.8383, 0.9078], ["O", 0.2989, 0.6436, 0.658], ["N", 0.848, 0.7772, 0.8558], ["Ta", 0.8362, 0.0269, 0.6905], ["Ta", 0.1537, 0.1673, 0.8177], ["N", 0.0224, 0.8518, 0.914], ["N", 0.1669, 0.4988, 0.7076], ["Ta", 0.5048, 0.3291, 0.8629], ["Ta", 0.1887, 0.6157, 0.8699], ["Ta", 0.6529, 0.6715, 0.6881], ["O", 0.8276, 0.1441, 0.6585], ["N", 0.6708, 0.8402, 0.961], ["O", 0.6831, 0.4525, 0.8438], ["O", 0.8137, 0.1469, 0.9616], ["N", 0.3015, 0.5336, 0.9004], ["N", 0.2724, 0.0899, 0.8043], ["Ta", 0.4696, 0.7934, 0.8106], ["Ta", 0.6407, 0.4826, 0.9382], ["Ta", 0.1977, 0.0276, 0.9326], ["O", 0.1903, 0.3344, 0.6591], ["O", 0.4665, 0.1456, 0.8609], ["N", 0.8282, 0.8398, 0.7083], ["Ta", 0.8022, 0.4624, 0.6965], ["Be", 0.4795, 0.6781, 0.9069], ["O", 0.1538, 0.8294, 0.9621], ["O", 0.8299, 0.656, 0.9633], ["O", 0.2193, 0.1875, 0.9091], ["O", 0.1435, 0.8072, 0.6589], ["N", 0.9876, 0.6555, 0.7101], ["O", 0.7056, 0.9533, 0.7903], ["O", 0.1153, 0.8205, 0.7648], ["O", 0.8264, 0.9712, 0.9044], ["O", 0.0633, 0.1652, 0.857], ["Ta", 0.9503, 0.6206, 0.7695], ["N", 0.6639, 0.355, 0.9608], ["N", 0.5812, 0.7146, 0.8225], ["O", 0.1572, 0.9714, 0.7063], ["O", 0.8192, 0.5865, 0.9096], ["O", 0.317, 0.1695, 0.6606], ["O", 0.048, 0.6637, 0.8573], ["Ta", 0.2548, 0.0171, 0.7651], ["N", 0.5413, 0.9863, 0.8326], ["O", 0.3124, 0.6387, 0.9625], ["N", 0.011, 0.1685, 0.7112], ["O", 0.0451, 0.0135, 0.9617], ["Ta", 0.0073, 0.336, 0.7319], ["O", 0.3329, 0.1468, 0.9632], ["O", 0.9801, 0.0201, 0.8025], ["Ta", 0.994, 0.675, 0.9352], ["O", 0.6867, 0.8454, 0.6594], ["O", 0.4823, 0.342, 0.762], ["O", 0.1608, 0.3442, 0.9635], ["Ta", 0.6614, 0.9811, 0.9395], ["O", 0.6593, 0.5195, 0.7071], ["O", 0.6672, 0.9905, 0.7147], ["O", 0.3165, 0.8078, 0.7085], ["O", 0.5104, 0.0423, 0.6605], ["O", 0.3355, 0.3269, 0.8504], ["Ta", 0.1903, 0.323, 0.8855], ["N", 0.6732, 0.1067, 0.8953], ["N", 0.79, 0.4693, 0.7476], ["O", 0.4865, 0.6617, 0.7086], ["O", 0.4565, 0.7857, 0.7659], ["O", 0.679, 0.3364, 0.6592], ["O", 0.1927, 0.3364, 0.7972], ["O", 0.1166, 0.625, 0.9103], ["Ta", 0.7892, 0.8451, 0.8178], ["O", 0.8477, 0.2521, 0.8434], ["N", 0.4978, 0.5358, 0.6587], ["O", 0.525, 0.3677, 0.9036], ["Ta", 0.0934, 0.4572, 0.7989], ["O", 0.5907, 0.2484, 0.7097], ["Ta", 0.87, 0.6137, 0.8351], ["Ta", 0.1793, 0.1484, 0.6927], ["Ta", 0.1499, 0.6543, 0.6891], ["O", 0.6695, 0.2212, 0.7881], ["O", 0.1334, 0.4453, 0.8483], ["Ta", 0.1585, 0.4888, 0.9394], ["O", 0.5161, 0.994, 0.9625], ["O", 0.2207, 0.1553, 0.7436], ["O", 0.3333, 0.9845, 0.9073], ["O", 0.3596, 0.7793, 0.8586], ["O", 0.9873, 0.5102, 0.66], ["N", 0.9491, 0.5207, 0.8072], ["N", 0.0069, 0.009, 0.6629], ["Be", 0.3534, 0.3073, 0.7423], ["Ta", 0.7212, 0.1102, 0.8138], ["N", 0.8539, 0.704, 0.7982], ["Ta", 0.8249, 0.793, 0.898], ["Ta", 0.4798, 0.9022, 0.7332], ["N", 0.8237, 0.6678, 0.6609], ["O", 0.3315, 0.3503, 0.7096]]}, "definitions": "The barrier for holes is the channel's valence edge less the insulator's, and that for electrons is the insulator's conduction edge less the channel's. By our own rule, the glass's valence edge passes over one filled level for every 20 anions, which in oxides usually puts it 0.2 to 0.7 eV under the highest, and with nitrogen can put it further. Its conduction edge passes over up to as many empty levels that are spread over fewer than ten atoms.", "run_times": ["r²SCAN and HSE06 on the channel's crystal (8 atoms): 8 s on 16 vCPUs (Intel Xeon).", "melt, quench and vibrations of the glass with PET-MAD, 6 runs (101 atoms): 1,481 to 1,685 s each on 4 vCPUs (AMD EPYC).", "r²SCAN relaxation of the glass in the DFT code, 6 runs (101 atoms): 166 to 903 s each on 16 vCPUs (Intel Xeon).", "levels of the glass in the DFT code, once with HSE06 and twice with dielectric-dependent PBE0, 6 runs (101 atoms): 319 to 426 s each on 16 vCPUs (Intel Xeon).", "melt and quench of the insulator on the channel with PET-MAD, 10 runs (276 atoms): 1,083 to 1,763 s each on 16 vCPUs (AMD EPYC).", "r²SCAN relaxation of the stack in the DFT code, 10 runs (372 atoms): 235 to 681 s each on 16 vCPUs (Intel Xeon)."]}